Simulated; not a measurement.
{"formula": "Ba3Sc2O6", "space_group": "I4/mmm", "property": "pair of antisites", "of": {"defect": "Ba and Sc on each other's sites", "charge": 0}, "method": {"name": "r²SCAN supercell, relaxed in a fixed cell", "program": "dft", "known_error": "It wasn't checked against measurement; in our tests larger cells changed it by up to 0.52 eV, and may change it by more where the two atoms aren't neighbours or leave their sites."}, "notes": ["Two nearby atoms of unlike elements, from among Ba and Sc, were exchanged in a supercell of 99 atoms that repeats every 12.4 Å, and all atoms were relaxed in the fixed cell.", "Only the neutral defect was calculated, though in a crystal with a gap a charged one may cost less.", "An element's sites are numbered in the order in which the structure lists them.", "The remaining notes are on the crystal's structure and ground state.", "The gap in r²SCAN is typically 20 to 30% too narrow, by our tests."], "values": {"energy_to_exchange_two_nearby_atoms_eV": 2.99}, "structure": {"cell": {"a": 4.149, "c": 21.417}, "sites": [["Ba", "2a", 0, 0, 0], ["Ba", "4e", 0, 0, 0.1817], ["Sc", "4e", 0, 0, 0.3971], ["O", "4e", 0, 0, 0.3058], ["O", "8g", 0, 0.5, 0.0856]], "relaxed_in": "r²SCAN", "starting_structure": "a calculated one, made by putting other elements into a structure from the Materials Project or the Crystallography Open Database and relaxing it with the learned potential PET-OMat"}, "ground_state": {"method": "r²SCAN", "program": "dft", "energy_above_hull_meV_per_atom": 0, "magnetic_order": "none"}, "notes_on_the_results": {"notes": ["The cheapest pair is Ba1–Sc (3.67 Å), whose exchange takes 2.99 eV.", "The mean distance to the atoms that were nearest to each site goes from 2.77 to 2.58 Å with Sc on Ba1's site (8 O, which end at 2.16 to 3.71 Å) and from 2.08 to 2.54 Å with Ba on Sc's site (5 O, which end at 2.42 to 2.64 Å). Those atoms are each site's nearest before the swap, and needn't be so afterwards. The distances that shorten by 0.4 Å or more, to under 3.6 Å, are 1 Ba–Sc from 3.89 to 3.40 Å, 6 O–Sc from 2.77 to 2.20 Å, 3 Sc–Sc from 3.67 to 3.26 Å, 2 O–Sc from 4.54 to 3.29 Å, 2 O–O from 3.66 to 2.76 Å and 2 O–O from 4.69 to 3.15 Å. In all, 1 Sc and 2 O move by 0.7 to 1.3 Å.", "The crystal's gap in r²SCAN is 2.41 eV, and the swap leaves no level deep in it, and no free electrons or holes.", "A learned potential (PET-OMat) gave DFT its first guess. It also pushed the atoms around this pair to look for other minima, and the lowest that it reached in that way led DFT to the form that counts. Also relaxed: Ba1–Sc (3.67 Å) from its first guess, 0.26 eV higher. A further pair was relaxed only with that potential, which can't rule out Ba2–Sc (3.38 Å)."]}, "run_times": {"this_property": ["The learned potential PET-OMat, relaxations of a supercell with an antisite pair (99 atoms, 2 defect positions): 67 s on 16 vCPUs (AMD EPYC).", "r²SCAN relaxation in a fixed cell, 3 runs (99 atoms, 9 k-points): from 52 s (5 steps) to 88 s (7 steps) on 16 vCPUs (AMD EPYC), summing to 3.4 min.", "r²SCAN single point, 5 runs (99 atoms): from 44 s (16 k-points) to 99 s (9 k-points, spin-polarised) on 16 vCPUs, summing to 5.9 min.", "r²SCAN single point, 2 runs (11 atoms): 7 s (81 k-points) and 8 s (144 k-points) on 4 vCPUs (AMD EPYC).", "Together these used 2.8 vCPU-hours.", "Its runs, timed or not, include those on the perfect crystal."]}}